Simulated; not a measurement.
{"formula": "CaSn", "space_group": "Cmcm", "property": "Raman spectrum", "method": {"name": "harmonic modes at Γ, from force constants by perturbation theory in r²SCAN", "program": "The DFT code, with our own scripts for the modes and their symmetries", "known_error": "In our tests on 8 metals, half of 23 measured Raman lines were met within 2.1%, but three were 13 to 15% off."}, "notes": ["The lines' areas aren't calculated.", "The k-points can move a metal's low modes far: in our tests a denser mesh raised one by half in one metal, and made a large imaginary one real in another.", "The values leave out spin–orbit coupling."], "caution": "Some of these results are doubtful; see the notes after them.", "values": {"lines_allowed_by_symmetry": 6, "strongest_line_cm-1": null, "strongest_line_percent_of_area": null, "strongest_line_efficiency_1e-9_per_cm_per_sr": null, "total_efficiency_1e-9_per_cm_per_sr": null, "lines": [{"frequency_cm-1": 49, "symmetry": "B1g", "kinetic_energy_and_motion": "Sn 87%"}, {"frequency_cm-1": 126, "symmetry": "B3g", "kinetic_energy_and_motion": "Sn 52%, Ca 48%"}, {"frequency_cm-1": 139, "symmetry": "Ag", "kinetic_energy_and_motion": "Sn 62%, Ca 38%"}, {"frequency_cm-1": 173, "symmetry": "B1g", "kinetic_energy_and_motion": "Ca 87%"}, {"frequency_cm-1": 176, "symmetry": "B3g", "kinetic_energy_and_motion": "Ca 52%, Sn 48%"}, {"frequency_cm-1": 182, "symmetry": "Ag", "kinetic_energy_and_motion": "Ca 62%, Sn 38%"}], "optical_modes_by_where_symmetry_allows_them": {"Raman": "2Ag + 2B1g + 2B3g", "infrared": "B1u + B2u + B3u"}}, "structure": {"cell": {"a": 4.818, "b": 11.522, "c": 4.37}, "sites": [["Ca", "4c", 0, 0.1335, 0.25], ["Sn", "4c", 0, 0.4155, 0.25]], "relaxed_in": "r²SCAN", "starting_structure": "a calculated one from the Materials Project"}, "ground_state": {"method": "r²SCAN", "program": "dft", "energy_above_hull_meV_per_atom": 0, "magnetic_order": "none"}, "notes_on_the_results": {"notes": ["In r²SCAN the crystal has no gap, so any laser would be in resonance.", "A separate calculation of its harmonic spectrum, by frozen waves, found no imaginary mode at its own wavevectors."]}, "run_times": {"this_property": ["r²SCAN DFPT Γ-point phonons with their ground state (4 atoms, 1,760 k-points): 3.6 min on 16 vCPUs (AMD EPYC)."]}}